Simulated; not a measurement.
{"formula": "Ni2Se3", "space_group": "R-3c", "property": "electric field gradients and quadrupole couplings", "method": {"name": "r²SCAN", "program": "our DFT code", "known_error": "In our tests on 74 crystals, none a known magnet or with a U, 83 quadrupole couplings lay typically 10% from the measured ones, but small ones can be far off, and in four salts with nearly degenerate d orbitals Fe's Mössbauer splittings were mostly 1.6 to 3 times too large."}, "notes": ["The gradients are for atoms at rest. Vzz is the tensor's principal value of largest size. A coupling is the size of eQVzz/h, for the isotope's tabulated quadrupole moment Q (Stone, IAEA, INDC(NDS)-0833, 2021).", "The gradient at Ni is less sure than the known error says. In our repeats of gradients over 0.3 × 10²¹ V/m² that passed our other checks, our DFT code's and VASP's sizes differed by over a quarter at 17 of 48 sites of Ni and 12 of 44 of Ir, against 4% of all others.", "The gradients are those of the magnetic state, whose order, uneven filling of the orbitals or slight distortion can give a site a gradient or an asymmetry that the structure's symmetry forbids. Where it makes a site's atoms differ, the largest is given. An NQR line leaves out the hyperfine field of that order, which would split it.", "The remaining notes are on the crystal's structure and ground state.", "Without a U, r²SCAN can turn an insulating sulfide or selenide with moments into a metal, as r²SCAN did GaV₄S₈ in our tests, though most such metals had no gap in HSE06 either."], "caution": "Some of these results are doubtful; see the notes after them.", "structure": {"cell": {"a": 6.12, "c": 16.05}, "sites": [["Ni", "12c", 0, 0, 0.1529], ["Se", "18e", 0.3065, 0, 0.25]], "relaxed_in": "r²SCAN", "starting_structure": "a calculated one from the Open Quantum Materials Database"}, "values": {"sites": {"Ni": {"Vzz_1e21_V_per_m2": 0.45, "asymmetry": 0.85, "Vzz_axis": "towards a neighbouring Se", "isotope": "61Ni", "quadrupole_coupling_size_MHz": 1.76, "highest_NQR_line_MHz": 0.977}, "Se": {"Vzz_1e21_V_per_m2": -15.7, "asymmetry": 0.07}}}, "ground_state": {"method": "r²SCAN", "program": "our DFT code", "energy_above_hull_meV_per_atom": 53, "magnetic_order": "antiferromagnetic", "kind_of_order_is_decided_in_this_method": false}, "notes_on_the_results": {"notes": ["At Ni, a coarser mesh of k-points changes the gradient by 18%.", "By Löwdin's projections, Ni's d orbitals hold 8.73 electrons, and dxy + dx²−y² − (dxz + dyz)/2 − dz² is +0.02, with z along the axis of Vzz. These counts move charge from anions to cations, so they compare only between sites with like neighbours, and to about 0.03 electron. A positive imbalance makes Vzz more positive, but uneven p orbitals, which aren't counted, often outweigh it.", "At Se, a coarser mesh of k-points may change the gradient by up to a quarter, or by 0.04 × 10²¹ V/m² where it is small.", "Where the asymmetry is near 1, Vzz's sign and axis say little.", "The remaining notes are on the crystal's structure and ground state.", "Another structure of this formula, one from OQMD in space group P-31c, lies 20 meV per atom below the crystal.", "The magnetic order is undecided, since the lowest states are too close to rank with confidence. DFT often gives a metal weak moments that the real one lacks, so this one's may not be real.", "In its magnetic order, a distortion strains the crystal by up to 0.3%, which is averaged out in the structure that is given."]}, "run_times": {"this_property": ["Our DFT code, r²SCAN single point with electric field gradients, 2 runs (20 atoms, spin-polarised): 96 s (280 k-points) and 7.2 min (560 k-points) on 16 vCPUs.", "Our DFT code, r²SCAN single point (20 atoms, 256 k-points, spin-polarised): 4.3 min on 16 vCPUs (Intel Xeon).", "Together these used 3.5 vCPU-hours."]}}